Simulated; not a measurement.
{"formula": "La5Si3N9", "space_group": "Cmce", "property": "lattice thermal conductivity", "of": {"temperature_K": 300}, "method": {"name": "harmonic phonons by finite displacements in r²SCAN", "program": "Our DFT code for the forces and phonopy 4.13 for the interpolation, with our own scripts for the force constants and sums", "known_error": "In our tests of r²SCAN, 11 of 136 crystals with a measured structure had an imaginary mode, and in 7 crystals whose lowest mode was at 20i to 73i cm⁻¹, VASP's lay within 9 cm⁻¹ of it."}, "notes": ["Wavevectors q are in the reciprocal axes of the conventional cell.", "The remaining notes are on the crystal's structure and ground state.", "The gap in r²SCAN is typically 20 to 30% too narrow, by our tests."], "caution": "Some of these results are doubtful; see the notes after them.", "structure": {"cell": {"a": 10.677, "b": 11.435, "c": 16.032}, "sites": [["La", "8d", 0.2068, 0, 0], ["La", "8f", 0, 0.0038, 0.3863], ["La", "8f", 0, 0.0179, 0.8378], ["La", "16g", 0.2106, 0.2436, 0.6305], ["Si", "8e", 0.25, 0.0357, 0.25], ["Si", "8f", 0, 0.2223, 0.2737], ["Si", "8f", 0, 0.2381, 0.4824], ["N", "8f", 0, 0.1365, 0.0444], ["N", "8f", 0, 0.1626, 0.7056], ["N", "8f", 0, 0.2299, 0.8757], ["N", "16g", 0.1246, 0.1304, 0.2575], ["N", "16g", 0.1312, 0.1471, 0.4996], ["N", "16g", 0.2382, 0.0354, 0.8453]], "relaxed_in": "r²SCAN", "starting_structure": "a calculated one from the Materials Project"}, "values": {"conductivity_W_per_m_K": null}, "ground_state": {"method": "r²SCAN", "program": "our DFT code", "energy_above_hull_meV_per_atom": 0, "magnetic_order": "none"}, "notes_on_the_results": {"notes": ["No conductivity was calculated, since the Boltzmann equation needs every phonon to be real.", "There are imaginary modes at 1 of the 6 wavevectors that were calculated. The lowest calculated mode is 15i cm⁻¹ at the zone-boundary point q = (1, 0, 0). It has 52% of its kinetic energy on La and 46% on N. N moves furthest. So the crystal would probably distort at 0 K, unless zero-point motion prevents it. Heat can make such a structure stable, which harmonic phonons can't show."]}, "run_times": {"this_property": ["Our DFT code, r²SCAN single point, 251 runs: from 30 s (68 atoms, 32 k-points) to 7.7 min (136 atoms, 16 k-points) on 16 vCPUs, summing to 12 h.", "Our DFT code, r²SCAN DFPT permittivity and Born charges with their ground state (68 atoms, 16 k-points, further k-points of its own for the field's response): 3.1 min on 16 vCPUs (Intel Xeon).", "phonopy, phonon spectrum and thermal properties from given force constants (68 atoms): 19 s on 4 vCPUs (AMD EPYC).", "phonopy, phonon density of states from given force constants (68 atoms): 4 s on 4 vCPUs (AMD EPYC).", "Together these used 197 vCPU-hours."]}}